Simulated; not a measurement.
{"material": "amorphous Ta₀.₈Ca₀.₂O₁.₆N₀.₄ on GaN", "family": "amorphous insulators on GaN and silicon carbide", "design": {"channel": "GaN", "host": "Ta", "guest": "Ca", "share": 0.2, "nitrogen": 0.2}, "what": "one cell of amorphous Ta₀.₈Ca₀.₂O₁.₆N₀.₄", "formula": "Ca7Ta28N14O56", "method": "Quenched from the melt with the learned potential PET-MAD, which also gave the vibrations, and relaxed with its cell in r²SCAN (our DFT code). The gap with vibrations is from one snapshot, so its difference from the gap at rest is noisy. A gap is at Γ. It passes over one filled level for every 20 anions, and up to as many empty ones that are spread over fewer than ten atoms. The optical permittivity is from r²SCAN in VASP.", "check_against_measurements": {"summary": "Barriers for holes were compared with 18 photoemission values from three groups, mostly of simple oxides on GaN. A change of insulator within one group's values was 0.63 eV off, against 1.03 eV for predicting no change, but among the metal oxides alone it was hardly better than predicting no change. Barriers for electrons failed the same check (1.6 eV off, no better than no change), and oxynitrides, the interface's own dipole and the other properties are unchecked.", "properties": {"barrier for holes": {"bar": "missed, with an error in a change of 0.63 eV, where 0.5 was allowed and predicting no change gives 1.03", "least_change_taken_as_resolved": "0.65 eV"}}, "failed": {"barrier for electrons": "an error in a change of 1.63 eV, against a bar of 0.50 and 1.60 for predicting no change"}}, "known_limit": "Against 12 measured cases on GaN and SiC, ten of this method's conduction edges were within about 0.8 eV, as often high as low. MgO's was about 3 eV too low, and that of an oxide of Al and Ti 1.5 eV too high. So a change in the barrier for electrons between insulators was no better than predicting none.", "caveats": ["By our own rule, a cell is partly crystallised if its cations' strongest Bragg peak is over half a perfect crystal's. Glassy ones have 0.15 to 0.4 of it, and some lie between.", "The hybrid's gaps of these glasses can miss those of real films by about 2 eV either way. Silica's is 9.9 eV against a measured 8.9 (Afanas'ev and Stesmans, 2000), and MgO's barriers on GaN are 2.3 eV for holes and 0.1 for electrons, against a measured 1.2 and 2.8 (Supardan and colleagues, 2019)."], "quench_ps": 13.8, "partly_crystallised": false, "density_g_cm3": 6.792, "optical_permittivity_zz": 4.2, "gap_ev": {"r2scan": 3.079, "hse06": 3.893, "dielectric_dependent_pbe0": 4.553, "dielectric_dependent_pbe0_with_vibrations": 4.383}, "cations": {"Ca": {"anions_around": 6.0, "median_bond_angstrom": 2.388}, "Ta": {"anions_around": 5.393, "median_bond_angstrom": 1.959}}, "largest_force_left_ev_angstrom": 0.048, "structure_from_learned_potential": {"lattice_angstrom": [[11.59, 0.0, 0.0], [0.0, 11.59, 0.0], [0.0, 0.0, 11.59]], "sites_fractional": [["Ca", 0.1664, 0.6542, 0.6559], ["O", 0.0802, 0.3814, 0.1278], ["O", 0.8117, 0.0937, 0.1454], ["Ta", 0.7454, 0.9496, 0.4868], ["O", 0.3521, 0.7308, 0.0439], ["O", 0.0027, 0.9608, 0.1497], ["O", 0.185, 0.7384, 0.2241], ["O", 0.0137, 0.1754, 0.0449], ["O", 0.9707, 0.7796, 0.3077], ["O", 0.6945, 0.865, 0.6163], ["O", 0.7213, 0.9651, 0.3192], ["O", 0.579, 0.1346, 0.8053], ["O", 0.9535, 0.3101, 0.5483], ["N", 0.5121, 0.85, 0.1539], ["Ta", 0.0378, 0.8038, 0.1615], ["Ca", 0.8336, 0.6524, 0.4114], ["Ta", 0.9702, 0.4098, 0.2407], ["O", 0.3405, 0.0977, 0.3881], ["Ca", 0.499, 0.4079, 0.1889], ["Ta", 0.9641, 0.1552, 0.5369], ["N", 0.1439, 0.1568, 0.2303], ["Ta", 0.2909, 0.1653, 0.637], ["Ta", 0.2255, 0.2738, 0.1103], ["O", 0.6324, 0.5008, 0.3128], ["O", 0.35, 0.7295, 0.6182], ["O", 0.455, 0.5673, 0.4811], ["O", 0.9033, 0.2661, 0.2577], ["Ta", 0.177, 0.0838, 0.3831], ["N", 0.4409, 0.6328, 0.2253], ["N", 0.6458, 0.7532, 0.3763], ["O", 0.5451, 0.3966, 0.5993], ["O", 0.0036, 0.3645, 0.8593], ["Ta", 0.4016, 0.4126, 0.5101], ["Ta", 0.6626, 0.1417, 0.1926], ["O", 0.858, 0.4152, 0.0847], ["Ta", 0.5531, 0.9949, 0.8615], ["O", 0.3127, 0.3576, 0.201], ["N", 0.2943, 0.3501, 0.6258], ["N", 0.9182, 0.7304, 0.0686], ["Ta", 0.5152, 0.6692, 0.0482], ["Ca", 0.8572, 0.0259, 0.9574], ["O", 0.4092, 0.8379, 0.3602], ["Ca", 0.6365, 0.2959, 0.9021], ["Ta", 0.4129, 0.6794, 0.7551], ["Ta", 0.5007, 0.1435, 0.4133], ["Ta", 0.3439, 0.7727, 0.2171], ["O", 0.536, 0.7311, 0.8963], ["Ta", 0.9333, 0.3025, 0.9812], ["N", 0.1679, 0.9215, 0.4067], ["O", 0.9691, 0.8958, 0.8495], ["Ta", 0.3197, 0.3757, 0.8147], ["Ta", 0.6665, 0.7831, 0.756], ["Ta", 0.4336, 0.0197, 0.1089], ["Ta", 0.135, 0.379, 0.5211], ["O", 0.4067, 0.9642, 0.9448], ["O", 0.508, 0.8978, 0.7387], ["O", 0.8891, 0.5562, 0.243], ["O", 0.4517, 0.3067, 0.3975], ["O", 0.5031, 0.5167, 0.0245], ["N", 0.8109, 0.7213, 0.7806], ["O", 0.0029, 0.087, 0.6845], ["O", 0.2552, 0.4556, 0.4382], ["O", 0.8156, 0.2155, 0.9195], ["N", 0.5777, 0.6467, 0.6976], ["O", 0.8595, 0.5704, 0.9289], ["N", 0.9874, 0.0819, 0.3839], ["O", 0.1228, 0.7929, 0.0112], ["O", 0.8778, 0.8557, 0.4866], ["Ta", 0.5446, 0.6212, 0.3558], ["N", 0.5112, 0.0629, 0.2542], ["O", 0.6787, 0.6525, 0.0966], ["O", 0.2481, 0.3483, 0.9638], ["O", 0.5649, 0.9896, 0.4681], ["O", 0.0752, 0.6743, 0.4811], ["O", 0.4664, 0.3516, 0.8409], ["O", 0.2797, 0.2029, 0.7901], ["O", 0.7765, 0.5401, 0.5635], ["O", 0.0484, 0.4216, 0.3778], ["O", 0.626, 0.2746, 0.1173], ["O", 0.698, 0.9173, 0.8732], ["O", 0.2917, 0.9245, 0.1322], ["O", 0.5845, 0.0593, 0.0396], ["O", 0.4433, 0.1475, 0.5769], ["Ta", 0.9796, 0.1156, 0.2182], ["Ta", 0.5682, 0.8862, 0.306], ["O", 0.7248, 0.4311, 0.7783], ["N", 0.1493, 0.195, 0.5212], ["O", 0.0458, 0.6505, 0.8073], ["N", 0.3316, 0.5432, 0.7768], ["Ta", 0.9402, 0.736, 0.8832], ["O", 0.8057, 0.0876, 0.5417], ["Ta", 0.8263, 0.5908, 0.0821], ["Ta", 0.6536, 0.5031, 0.6574], ["Ta", 0.0448, 0.8248, 0.4604], ["Ca", 0.3943, 0.9055, 0.5592], ["N", 0.2377, 0.0075, 0.6496], ["O", 0.3417, 0.153, 0.0852], ["O", 0.1762, 0.9814, 0.8826], ["O", 0.6495, 0.1961, 0.3498], ["Ca", 0.9196, 0.4926, 0.7412], ["O", 0.2926, 0.781, 0.8281], ["O", 0.0874, 0.4757, 0.6333], ["Ta", 0.2595, 0.863, 0.9594], ["Ta", 0.1022, 0.9669, 0.734], ["O", 0.0702, 0.8426, 0.6326]]}, "structure_after_r2scan": {"lattice_angstrom": [[11.429, -0.306, -0.033], [-0.306, 11.803, 0.103], [-0.033, 0.103, 11.68]], "sites_fractional": [["Ca", 0.1683, 0.6428, 0.655], ["O", 0.0752, 0.3654, 0.1268], ["O", 0.804, 0.0843, 0.1436], ["Ta", 0.7621, 0.9038, 0.4916], ["O", 0.3575, 0.732, 0.0471], ["O", 0.9992, 0.9508, 0.1517], ["O", 0.1913, 0.7474, 0.2195], ["O", 0.0015, 0.1625, 0.0386], ["O", 0.98, 0.7659, 0.3108], ["O", 0.7045, 0.8587, 0.6333], ["O", 0.7244, 0.9874, 0.3413], ["O", 0.5625, 0.1316, 0.7681], ["O", 0.9523, 0.286, 0.5471], ["N", 0.5043, 0.891, 0.1698], ["Ta", 0.0393, 0.7984, 0.1625], ["Ca", 0.8244, 0.6323, 0.4051], ["Ta", 0.9616, 0.3899, 0.2367], ["O", 0.3399, 0.129, 0.3553], ["Ca", 0.5139, 0.4223, 0.2086], ["Ta", 0.9608, 0.1337, 0.5347], ["N", 0.1341, 0.1609, 0.2245], ["Ta", 0.2843, 0.1722, 0.6381], ["Ta", 0.2314, 0.275, 0.1109], ["O", 0.6432, 0.5561, 0.3468], ["O", 0.3487, 0.7245, 0.6203], ["O", 0.4314, 0.572, 0.471], ["O", 0.8794, 0.2474, 0.2592], ["Ta", 0.1779, 0.0928, 0.3763], ["N", 0.466, 0.6518, 0.2191], ["N", 0.648, 0.7909, 0.4044], ["O", 0.5429, 0.4154, 0.5926], ["O", 0.0099, 0.3566, 0.8539], ["Ta", 0.3965, 0.415, 0.5045], ["Ta", 0.6958, 0.1741, 0.2285], ["O", 0.8591, 0.3995, 0.079], ["Ta", 0.5442, 0.9994, 0.8436], ["O", 0.3237, 0.3625, 0.1955], ["N", 0.2823, 0.3601, 0.6256], ["N", 0.9123, 0.7187, 0.0806], ["Ta", 0.5058, 0.6451, 0.0479], ["Ca", 0.8535, 0.0259, 0.9552], ["O", 0.4203, 0.8123, 0.3655], ["Ca", 0.6263, 0.2743, 0.8876], ["Ta", 0.412, 0.6807, 0.7576], ["Ta", 0.4977, 0.1675, 0.4095], ["Ta", 0.355, 0.7867, 0.2081], ["O", 0.5368, 0.7242, 0.9018], ["Ta", 0.9363, 0.2947, 0.9764], ["N", 0.185, 0.9322, 0.4061], ["O", 0.9746, 0.8882, 0.8453], ["Ta", 0.3133, 0.3786, 0.8139], ["Ta", 0.663, 0.782, 0.7773], ["Ta", 0.4479, 0.039, 0.0986], ["Ta", 0.1264, 0.3694, 0.5206], ["O", 0.4082, 0.9617, 0.9425], ["O", 0.4987, 0.8845, 0.7382], ["O", 0.8868, 0.5336, 0.239], ["O", 0.4638, 0.3309, 0.3849], ["O", 0.4628, 0.5021, 0.0275], ["N", 0.8007, 0.7258, 0.8234], ["O", 0.011, 0.0721, 0.6815], ["O", 0.249, 0.4289, 0.4223], ["O", 0.8113, 0.2125, 0.9135], ["N", 0.5767, 0.6483, 0.7013], ["O", 0.8868, 0.5589, 0.9334], ["N", 0.9866, 0.0706, 0.3789], ["O", 0.1138, 0.785, 0.0057], ["O", 0.8931, 0.8204, 0.4928], ["Ta", 0.534, 0.6597, 0.3726], ["N", 0.5368, 0.0951, 0.245], ["O", 0.6713, 0.6074, 0.0818], ["O", 0.2459, 0.3477, 0.964], ["O", 0.5171, 0.0068, 0.4587], ["O", 0.1317, 0.684, 0.4687], ["O", 0.463, 0.355, 0.8316], ["O", 0.2608, 0.2123, 0.7879], ["O", 0.7862, 0.5498, 0.5817], ["O", 0.0367, 0.4038, 0.3741], ["O", 0.6469, 0.2936, 0.1459], ["O", 0.6895, 0.9309, 0.8711], ["O", 0.2937, 0.9262, 0.1206], ["O", 0.5708, 0.0911, 0.0007], ["O", 0.4333, 0.1877, 0.5625], ["Ta", 0.9723, 0.0999, 0.2142], ["Ta", 0.5657, 0.9261, 0.3219], ["O", 0.7181, 0.432, 0.7872], ["N", 0.1519, 0.1878, 0.5162], ["O", 0.0386, 0.655, 0.7949], ["N", 0.3239, 0.545, 0.7805], ["Ta", 0.953, 0.7311, 0.8958], ["O", 0.8125, 0.0547, 0.5441], ["Ta", 0.8288, 0.571, 0.0788], ["Ta", 0.6544, 0.5104, 0.6671], ["Ta", 0.0691, 0.8173, 0.4541], ["Ca", 0.3723, 0.8982, 0.5545], ["N", 0.2502, 0.0135, 0.6593], ["O", 0.3395, 0.1561, 0.0884], ["O", 0.1811, 0.9731, 0.8809], ["O", 0.6614, 0.215, 0.3843], ["Ca", 0.9212, 0.4886, 0.7462], ["O", 0.2926, 0.7756, 0.8327], ["O", 0.0719, 0.4756, 0.615], ["Ta", 0.2616, 0.8608, 0.9586], ["Ta", 0.1057, 0.9563, 0.7326], ["O", 0.0856, 0.8379, 0.6252]]}, "run_times": ["r²SCAN and HSE06 on the channel's crystal in our DFT code (4 atoms): 11 s on 16 vCPUs (Intel Xeon).", "melt, quench and vibrations of the glass with PET-MAD, 6 runs (105 atoms): 1,223 to 2,577 s each on 4 vCPUs (AMD EPYC, Intel Xeon).", "r²SCAN relaxation of the glass in our DFT code, 6 runs (105 atoms): 438 to 1,226 s each on 16 vCPUs (Intel Xeon).", "levels of the glass in our DFT code, once with HSE06 and twice with dielectric-dependent PBE0, 6 runs (105 atoms): 366 to 1,167 s each on 16 vCPUs (Intel Xeon).", "melt and quench of the insulator on the channel with PET-MAD, 10 runs (281 atoms): 784 to 1,726 s each on 16 vCPUs (AMD EPYC, Intel Xeon).", "r²SCAN relaxation of the stack in our DFT code, 10 runs (371 atoms): 532 to 1,180 s each on 16 vCPUs (Intel Xeon)."]}